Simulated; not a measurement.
{"formula": "Rb2AgAsCl6", "space_group": "Fm-3m", "property": "band gap", "method": {"name": "HSE06, without phonons or spin–orbit coupling, but for the values that name the coupling", "program": "dft", "known_error": "In our tests on 80 compounds of Cu or Ag, HSE06 missed the measured gap by 0.35 eV on average, and was usually too narrow."}, "notes": ["HSE06's band edges were sought on its k-mesh, at points where the ground state's bands lie at or near their edges, and where its own levels pointed to a narrower gap. So a place that symmetry doesn't fix is usually taken from those bands, and is only rough.", "Coordinates of k are in the reciprocal axes of the conventional cell."], "values": {"band_gap_eV": 1.98, "gap_type": "indirect", "valence_top_at": "X", "conduction_bottom_at": "L", "least_direct_gap_eV": 3.22, "least_direct_gap_at": "near k = (0.78, 0.44, 0.22)", "band_gap_with_spin_orbit_eV": 1.97}, "structure": {"cell": {"a": 10.244}, "sites": [["Rb", "8c", 0.25, 0.25, 0.25], ["Ag", "4a", 0, 0, 0], ["As", "4b", 0.5, 0.5, 0.5], ["Cl", "24e", 0.2572, 0, 0]], "relaxed_in": "r²SCAN+rVV10", "starting_structure": "a calculated one from the Open Quantum Materials Database"}, "ground_state": {"method": "r²SCAN+rVV10", "program": "dft", "energy_above_hull_meV_per_atom": 8, "band_gap_eV": 1.36, "magnetic_order": "none"}, "notes_on_the_results": {"notes": ["The gap with spin–orbit coupling is HSE06's, less the 0.01 eV that the coupling takes from the gap in r²SCAN on this structure."]}, "run_times": {"this_property": ["HSE06 single point with band energies (10 atoms, 4×4×4 k-mesh, bands at 1 k-point): 11 s on 16 vCPUs (AMD EPYC).", "r²SCAN single point, 2 runs (10 atoms): 6 s (5×5×5 k-mesh) and 9 s (4×4×4 k-mesh) on 4 vCPUs.", "r²SCAN single point with band energies, 2 runs (10 atoms, 4×4×4 k-mesh): 7 s (bands at 14 k-points) and 12 s (bands at 22 k-points) on 4 vCPUs.", "r²SCAN+SOC single point with band energies (10 atoms, 4×4×4 k-mesh, with a search for the band edges over many further k-points): 5 s on 16 vCPUs (AMD EPYC).", "Together these used 6.5 vCPU-minutes.", "Of these, the runs added for a study of the band edges with spin–orbit coupling (methods run: r²SCAN, r²SCAN+SOC) used 3.6 vCPU-minutes.", "A calculation may also rest on runs that weren't added for it."]}}